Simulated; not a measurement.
{"material": "amorphous Sc₀.₇Ga₀.₃O₁.₅ on Si", "family": "amorphous insulators on silicon, germanium and other cubic channels", "design": {"channel": "Si", "host": "Sc", "guest": "Ga", "share": 0.3, "nitrogen": 0}, "what": "one periodic stack of amorphous Sc₀.₇Ga₀.₃O₁.₅ and Si(001), with two interfaces", "formula": "Ga15Sc35O91Si88", "method": "A stack is periodic, with two abrupt interfaces on Si(001), and has no native oxide, interlayer, hydrogen or fixed charge. The insulator has just enough extra anions to take the electrons of the faces' cut bonds. The insulator was melted and quenched between the faces by the learned potential PET-MAD, with every mass set to 25 u, under restraints that keep the channel whole, its back bonds free of anions, the anions apart and the film unpolarised. Then r²SCAN relaxed it for up to about eight steps at one k-point, with the channel's inner planes held, and lined up the two sides by the potentials at their atoms. The insulator's edges are medians over 6 cells of the glass alone, which PET-MAD quenched and r²SCAN relaxed. They are from PBE0 with 1/ε∞ of exact exchange, in one snapshot of PET-MAD's zero-point and 300 K vibrations. The channel's edges are HSE06's at r²SCAN's lattice, with the valence edge raised as spin–orbit coupling raises r²SCAN's. The code is our DFT code, but for the channel's lattice and spin–orbit shift and the glass's ε∞, which are VASP's.", "check_against_measurements": {"summary": "This method failed its check, against internal photoemission from one group on 12 channels and photoemission from seven groups on silicon. Between channels, a change in the insulator's conduction edge over the channel's valence edge was 0.68 eV off (root mean square), where 0.5 was allowed and predicting no change gives 0.70. A change of insulator was 0.69 eV off for electrons, against 0.64, and 0.87 for holes, against 0.92. Without silica, both were about twice as far off as predicting no change. Against internal photoemission, the conduction edges of insulators other than silica lay 0.5 eV too low on silicon, on average, and 0.5 eV too high on germanium. Barriers for holes were 0.7 eV too high on average, and Al₂O₃'s and HfO₂'s on silicon 0.9 to 2.3 eV too high. Nine of the alloy channels weren't compared, SiGe among them. The channel's gap, which the barrier for electrons subtracts, is unchecked, as are the density, the permittivity and the bonds.", "properties": {}}, "caveats": ["The potential feels no long-range field, and it sets where the ions near the interface end up, and so the interface's dipole. Melting eight pairs again in r²SCAN moved their mean barriers by up to 0.7 eV, and the standard errors leave that out.", "A stack has a gap if r²SCAN gives it over 0.3 eV at its one k-point. The others are averaged in, and the mean is unsound if they are the majority.", "By our own rule, a cell is partly crystallised if its cations' strongest Bragg peak is over half a perfect crystal's. Glassy ones have 0.15 to 0.4 of it, and some lie between.", "The hybrid's gaps of these glasses can miss those of real films by about 2 eV either way. Silica's is 9.9 eV against a measured 8.9 (Afanas'ev and Stesmans, 2000)."], "against_photoemission": "This very pair wasn't compared. In the check's Sc₂O₃ on Si, the insulator's conduction edge over the channel's valence edge is 0.33 eV below one group's measured value, and the barrier for holes is 0.51 eV above what follows from that group's gap of the insulator. This design may miss by another amount.", "this_stack": {"electron_barrier_ev": 0.939, "hole_barrier_ev": 3.655, "r2scan_gap_at_one_k_point_ev": 0.982}, "mean_of_all_stacks": {"electron_barrier_ev": 1.054, "hole_barrier_ev": 3.539, "percent_with_a_gap": 80.0}, "partly_crystallised": false, "strongest_bragg_peak_of_the_cations": 0.255, "mean_atom_of_the_channel_faces": {"bonds_to_insulator_anions": 2.0, "bonds_to_insulator_cations": 0.0, "bonds_along_the_face": 0.0, "share_with_under_four_bonds": 0.0}, "largest_force_left_ev_angstrom": 0.059, "quench_ps": 13.8, "structure_from_learned_potential": {"lattice_angstrom": [[10.88, 0.0, 0.0], [0.0, 10.88, 0.0], [0.0, 0.0, 31.592]], "sites_fractional": [["Si", 0.9848, 0.981, 0.434], ["Si", 0.2795, 0.2824, 0.4344], ["Si", 0.0201, 0.536, 0.4309], ["Si", 0.2297, 0.7354, 0.4298], ["Si", 0.5199, 0.0187, 0.4356], ["Si", 0.7347, 0.2227, 0.4379], ["Si", 0.4899, 0.487, 0.4414], ["Si", 0.7816, 0.7744, 0.4292], ["Si", 0.1296, 0.3825, 0.3912], ["Si", 0.3785, 0.13, 0.3917], ["Si", 0.1252, 0.8786, 0.3875], ["Si", 0.3821, 0.6251, 0.3923], ["Si", 0.6319, 0.3776, 0.3951], ["Si", 0.8768, 0.1258, 0.3911], ["Si", 0.6286, 0.8798, 0.3901], ["Si", 0.8821, 0.6334, 0.3848], ["Si", 0.0032, 0.2531, 0.3475], ["Si", 0.2539, 0.0051, 0.3464], ["Si", 0.0044, 0.7561, 0.3425], ["Si", 0.2548, 0.5032, 0.3461], ["Si", 0.5054, 0.2545, 0.3474], ["Si", 0.7523, 0.0034, 0.3454], ["Si", 0.5026, 0.7516, 0.3471], ["Si", 0.7508, 0.5001, 0.3469], ["Si", 0.125, 0.125, 0.3013], ["Si", 0.375, 0.375, 0.3013], ["Si", 0.125, 0.625, 0.3013], ["Si", 0.375, 0.875, 0.3013], ["Si", 0.625, 0.125, 0.3013], ["Si", 0.875, 0.375, 0.3013], ["Si", 0.625, 0.625, 0.3013], ["Si", 0.875, 0.875, 0.3013], ["Si", 0.0, 0.0, 0.2583], ["Si", 0.25, 0.25, 0.2583], ["Si", 0.0, 0.5, 0.2583], ["Si", 0.25, 0.75, 0.2583], ["Si", 0.5, 0.0, 0.2583], ["Si", 0.75, 0.25, 0.2583], ["Si", 0.5, 0.5, 0.2583], ["Si", 0.75, 0.75, 0.2583], ["Si", 0.125, 0.375, 0.2152], ["Si", 0.375, 0.125, 0.2152], ["Si", 0.125, 0.875, 0.2152], ["Si", 0.375, 0.625, 0.2152], ["Si", 0.625, 0.375, 0.2152], ["Si", 0.875, 0.125, 0.2152], ["Si", 0.625, 0.875, 0.2152], ["Si", 0.875, 0.625, 0.2152], ["Si", 0.0, 0.25, 0.1722], ["Si", 0.25, 0.0, 0.1722], ["Si", 0.0, 0.75, 0.1722], ["Si", 0.25, 0.5, 0.1722], ["Si", 0.5, 0.25, 0.1722], ["Si", 0.75, 0.0, 0.1722], ["Si", 0.5, 0.75, 0.1722], ["Si", 0.75, 0.5, 0.1722], ["Si", 0.125, 0.125, 0.1291], ["Si", 0.375, 0.375, 0.1291], ["Si", 0.125, 0.625, 0.1291], ["Si", 0.375, 0.875, 0.1291], ["Si", 0.625, 0.125, 0.1291], ["Si", 0.875, 0.375, 0.1291], ["Si", 0.625, 0.625, 0.1291], ["Si", 0.875, 0.875, 0.1291], ["Si", 0.9973, 0.0007, 0.0881], ["Si", 0.2462, 0.25, 0.0857], ["Si", 0.9979, 0.4995, 0.0838], ["Si", 0.2508, 0.7488, 0.0863], ["Si", 0.498, 0.9979, 0.0843], ["Si", 0.7484, 0.2497, 0.0847], ["Si", 0.5058, 0.4935, 0.0876], ["Si", 0.75, 0.7466, 0.0849], ["Si", 0.1177, 0.3687, 0.0407], ["Si", 0.361, 0.1158, 0.0421], ["Si", 0.1188, 0.8748, 0.046], ["Si", 0.3791, 0.6164, 0.0474], ["Si", 0.6199, 0.3688, 0.0399], ["Si", 0.8726, 0.1189, 0.0439], ["Si", 0.616, 0.8623, 0.0416], ["Si", 0.8717, 0.6206, 0.0385], ["Si", 0.0105, 0.2199, 0.9978], ["Si", 0.2154, 0.0071, 0.998], ["Si", 0.9826, 0.7744, 0.0003], ["Si", 0.2631, 0.4882, 0.0041], ["Si", 0.4609, 0.2628, 0.0013], ["Si", 0.7574, 0.9775, 0.0032], ["Si", 0.5082, 0.7133, 0.9981], ["Si", 0.7245, 0.5118, 0.9954], ["O", 0.6256, 0.1208, 0.4488], ["Sc", 0.0988, 0.9393, 0.6864], ["Sc", 0.401, 0.486, 0.7589], ["Sc", 0.6562, 0.268, 0.7406], ["O", 0.5283, 0.4229, 0.801], ["O", 0.2631, 0.6906, 0.8778], ["O", 0.1241, 0.0847, 0.7302], ["O", 0.9846, 0.07, 0.5646], ["Sc", 0.3892, 0.347, 0.917], ["Sc", 0.3328, 0.8687, 0.524], ["O", 0.9393, 0.5048, 0.4716], ["O", 0.7374, 0.4787, 0.5351], ["O", 0.0124, 0.5233, 0.8259], ["O", 0.3889, 0.7268, 0.5603], ["O", 0.0368, 0.7587, 0.952], ["Ga", 0.1622, 0.2724, 0.7621], ["O", 0.5141, 0.6585, 0.6635], ["O", 0.6858, 0.1043, 0.6331], ["O", 0.2209, 0.5727, 0.9654], ["O", 0.4496, 0.1227, 0.6571], ["O", 0.293, 0.596, 0.711], ["O", 0.6968, 0.029, 0.9608], ["O", 0.3925, 0.1799, 0.5821], ["O", 0.435, 0.2275, 0.8662], ["Sc", 0.2053, 0.4742, 0.6715], ["O", 0.8099, 0.2737, 0.7031], ["Sc", 0.1918, 0.5327, 0.8426], ["O", 0.9152, 0.2518, 0.8582], ["O", 0.4287, 0.7439, 0.9572], ["Ga", 0.9301, 0.6255, 0.7851], ["O", 0.2303, 0.8494, 0.7217], ["O", 0.9839, 0.5212, 0.5703], ["Ga", 0.8138, 0.2043, 0.6483], ["O", 0.7597, 0.7279, 0.9053], ["Sc", 0.2569, 0.0111, 0.7688], ["O", 0.2593, 0.3942, 0.7962], ["Ga", 0.0643, 0.117, 0.6133], ["O", 0.2075, 0.1595, 0.8069], ["O", 0.4289, 0.8781, 0.6446], ["O", 0.8679, 0.8767, 0.9864], ["O", 0.6308, 0.0937, 0.7242], ["O", 0.3532, 0.3847, 0.6451], ["O", 0.7626, 0.4632, 0.9482], ["O", 0.7903, 0.2493, 0.4841], ["O", 0.0368, 0.0262, 0.4807], ["O", 0.0182, 0.7885, 0.6517], ["Sc", 0.578, 0.0757, 0.9154], ["Sc", 0.8873, 0.4601, 0.7064], ["O", 0.5149, 0.5526, 0.5923], ["O", 0.885, 0.873, 0.448], ["O", 0.4823, 0.2075, 0.9538], ["Sc", 0.8848, 0.8418, 0.9196], ["O", 0.9082, 0.0515, 0.7852], ["O", 0.5248, 0.4423, 0.8996], ["O", 0.7448, 0.996, 0.5408], ["O", 0.5034, 0.3544, 0.7144], ["Ga", 0.5808, 0.0355, 0.5288], ["Sc", 0.658, 0.5705, 0.9029], ["Ga", 0.3044, 0.3168, 0.5939], ["O", 0.807, 0.7488, 0.7184], ["O", 0.9255, 0.8045, 0.5677], ["O", 0.5535, 0.9315, 0.8818], ["O", 0.6898, 0.9508, 0.8017], ["Sc", 0.8295, 0.3116, 0.9094], ["Sc", 0.5262, 0.751, 0.601], ["O", 0.128, 0.6333, 0.446], ["Sc", 0.8241, 0.179, 0.542], ["Sc", 0.6846, 0.8346, 0.8541], ["Ga", 0.7698, 0.8569, 0.5732], ["Ga", 0.67, 0.6225, 0.5126], ["Ga", 0.9987, 0.3813, 0.6026], ["O", 0.6604, 0.7361, 0.5566], ["O", 0.2415, 0.3846, 0.88], ["O", 0.3862, 0.9004, 0.799], ["Ga", 0.8621, 0.8276, 0.67], ["O", 0.2226, 0.2292, 0.4775], ["O", 0.5383, 0.6204, 0.7553], ["O", 0.7891, 0.7155, 0.8059], ["O", 0.25, 0.923, 0.9585], ["O", 0.6155, 0.1986, 0.5478], ["O", 0.3932, 0.1054, 0.7449], ["Ga", 0.341, 0.5741, 0.5771], ["O", 0.4816, 0.976, 0.4848], ["O", 0.0244, 0.5694, 0.7344], ["O", 0.0206, 0.7779, 0.78], ["O", 0.249, 0.321, 0.7148], ["O", 0.4878, 0.9478, 0.5688], ["O", 0.5359, 0.5263, 0.4904], ["Ga", 0.905, 0.447, 0.5226], ["Sc", 0.5411, 0.4678, 0.6524], ["Sc", 0.5828, 0.989, 0.6709], ["O", 0.3619, 0.3777, 0.9854], ["O", 0.7229, 0.7096, 0.4696], ["O", 0.1183, 0.1187, 0.9857], ["Sc", 0.3434, 0.015, 0.6061], ["O", 0.3531, 0.4215, 0.5517], ["O", 0.5993, 0.3448, 0.6123], ["Sc", 0.9447, 0.1342, 0.7302], ["O", 0.9642, 0.1283, 0.6596], ["O", 0.2135, 0.5817, 0.6165], ["O", 0.714, 0.5113, 0.6832], ["O", 0.9373, 0.2657, 0.957], ["Sc", 0.3922, 0.7485, 0.8353], ["O", 0.6926, 0.198, 0.888], ["O", 0.2224, 0.0115, 0.5466], ["O", 0.7243, 0.8509, 0.6343], ["O", 0.1383, 0.2691, 0.5962], ["O", 0.8057, 0.4916, 0.7686], ["O", 0.1581, 0.7775, 0.5533], ["O", 0.2812, 0.809, 0.4699], ["Sc", 0.2503, 0.7405, 0.9391], ["Sc", 0.3928, 0.7688, 0.6943], ["Sc", 0.6551, 0.5716, 0.8026], ["O", 0.5646, 0.6754, 0.8495], ["Sc", 0.5635, 0.4061, 0.5513], ["O", 0.7409, 0.4561, 0.8585], ["Ga", 0.3894, 0.2271, 0.7001], ["O", 0.0197, 0.4317, 0.659], ["O", 0.8565, 0.2848, 0.6], ["O", 0.3863, 0.38, 0.4498], ["Sc", 0.5955, 0.324, 0.8484], ["Sc", 0.5392, 0.9805, 0.7667], ["O", 0.9959, 0.302, 0.7612], ["O", 0.5452, 0.8573, 0.7187], ["Sc", 0.1145, 0.1668, 0.519], ["O", 0.2881, 0.6342, 0.7968], ["Ga", 0.5538, 0.1856, 0.606], ["Sc", 0.8936, 0.3728, 0.8119], ["Sc", 0.0584, 0.6868, 0.5938], ["Sc", 0.8094, 0.101, 0.8348], ["Sc", 0.8586, 0.8747, 0.7689], ["Ga", 0.2944, 0.2722, 0.8375], ["O", 0.9792, 0.2946, 0.5307], ["O", 0.8365, 0.9498, 0.874], ["O", 0.7197, 0.2477, 0.8006], ["O", 0.182, 0.0181, 0.6373], ["Sc", 0.1611, 0.6883, 0.7494], ["O", 0.6183, 0.6161, 0.9814], ["Sc", 0.6493, 0.6693, 0.7079], ["Sc", 0.0474, 0.9081, 0.535], ["O", 0.916, 0.9502, 0.7094]]}, "structure_after_r2scan": {"lattice_angstrom": [[10.88, 0.0, 0.0], [0.0, 10.88, 0.0], [0.0, 0.0, 31.592]], "sites_fractional": [["Si", 0.9825, 0.9835, 0.4317], ["Si", 0.2769, 0.2842, 0.4318], ["Si", 0.0191, 0.5386, 0.4283], ["Si", 0.2288, 0.7369, 0.4277], ["Si", 0.5187, 0.0223, 0.433], ["Si", 0.7334, 0.2264, 0.4353], ["Si", 0.487, 0.4886, 0.4385], ["Si", 0.779, 0.7777, 0.4265], ["Si", 0.1275, 0.3841, 0.39], ["Si", 0.3759, 0.1312, 0.3904], ["Si", 0.1245, 0.881, 0.3868], ["Si", 0.381, 0.627, 0.3911], ["Si", 0.6309, 0.3807, 0.3941], ["Si", 0.876, 0.1286, 0.3899], ["Si", 0.626, 0.8817, 0.3886], ["Si", 0.8803, 0.6352, 0.3836], ["Si", 0.0034, 0.2535, 0.3464], ["Si", 0.2535, 0.0051, 0.3454], ["Si", 0.0047, 0.7572, 0.3419], ["Si", 0.2545, 0.5037, 0.3453], ["Si", 0.5053, 0.2549, 0.3467], ["Si", 0.7522, 0.0041, 0.3447], ["Si", 0.5023, 0.7516, 0.346], ["Si", 0.7509, 0.5008, 0.3459], ["Si", 0.125, 0.125, 0.3013], ["Si", 0.375, 0.375, 0.3013], ["Si", 0.125, 0.625, 0.3013], ["Si", 0.375, 0.875, 0.3013], ["Si", 0.625, 0.125, 0.3013], ["Si", 0.875, 0.375, 0.3013], ["Si", 0.625, 0.625, 0.3013], ["Si", 0.875, 0.875, 0.3013], ["Si", 0.0, 0.0, 0.2583], ["Si", 0.25, 0.25, 0.2583], ["Si", 0.0, 0.5, 0.2583], ["Si", 0.25, 0.75, 0.2583], ["Si", 0.5, 0.0, 0.2583], ["Si", 0.75, 0.25, 0.2583], ["Si", 0.5, 0.5, 0.2583], ["Si", 0.75, 0.75, 0.2583], ["Si", 0.125, 0.375, 0.2152], ["Si", 0.375, 0.125, 0.2152], ["Si", 0.125, 0.875, 0.2152], ["Si", 0.375, 0.625, 0.2152], ["Si", 0.625, 0.375, 0.2152], ["Si", 0.875, 0.125, 0.2152], ["Si", 0.625, 0.875, 0.2152], ["Si", 0.875, 0.625, 0.2152], ["Si", 0.0, 0.25, 0.1722], ["Si", 0.25, 0.0, 0.1722], ["Si", 0.0, 0.75, 0.1722], ["Si", 0.25, 0.5, 0.1722], ["Si", 0.5, 0.25, 0.1722], ["Si", 0.75, 0.0, 0.1722], ["Si", 0.5, 0.75, 0.1722], ["Si", 0.75, 0.5, 0.1722], ["Si", 0.125, 0.125, 0.1291], ["Si", 0.375, 0.375, 0.1291], ["Si", 0.125, 0.625, 0.1291], ["Si", 0.375, 0.875, 0.1291], ["Si", 0.625, 0.125, 0.1291], ["Si", 0.875, 0.375, 0.1291], ["Si", 0.625, 0.625, 0.1291], ["Si", 0.875, 0.875, 0.1291], ["Si", 0.9983, 0.9988, 0.0872], ["Si", 0.2479, 0.2492, 0.085], ["Si", 0.9996, 0.4974, 0.0834], ["Si", 0.2532, 0.7472, 0.086], ["Si", 0.4978, 0.9978, 0.0839], ["Si", 0.7492, 0.2499, 0.0845], ["Si", 0.5059, 0.4938, 0.0868], ["Si", 0.7502, 0.7465, 0.084], ["Si", 0.1212, 0.3685, 0.0393], ["Si", 0.3631, 0.116, 0.0404], ["Si", 0.1237, 0.8725, 0.045], ["Si", 0.3804, 0.6161, 0.0454], ["Si", 0.622, 0.3696, 0.0387], ["Si", 0.8728, 0.1205, 0.0429], ["Si", 0.6145, 0.8634, 0.04], ["Si", 0.8743, 0.619, 0.0377], ["Si", 0.0144, 0.2176, 0.9975], ["Si", 0.2167, 0.006, 0.9966], ["Si", 0.987, 0.7715, 0.9996], ["Si", 0.2668, 0.4869, 0.0015], ["Si", 0.4656, 0.2626, 0.9996], ["Si", 0.7609, 0.9757, 0.0026], ["Si", 0.5096, 0.7131, 0.9958], ["Si", 0.7265, 0.5135, 0.9943], ["O", 0.6246, 0.124, 0.4456], ["Sc", 0.0984, 0.9435, 0.6845], ["Sc", 0.4107, 0.497, 0.7572], ["Sc", 0.6545, 0.2852, 0.742], ["O", 0.5497, 0.4163, 0.7936], ["O", 0.2687, 0.6971, 0.8759], ["O", 0.1238, 0.0854, 0.7275], ["O", 0.9797, 0.0782, 0.5634], ["Sc", 0.3997, 0.3494, 0.9149], ["Sc", 0.3267, 0.8743, 0.5219], ["O", 0.9338, 0.5083, 0.4684], ["O", 0.7319, 0.4861, 0.5327], ["O", 0.0255, 0.5298, 0.8222], ["O", 0.3827, 0.7368, 0.5597], ["O", 0.0316, 0.7656, 0.9497], ["Ga", 0.1678, 0.2835, 0.7609], ["O", 0.5137, 0.6698, 0.6612], ["O", 0.6817, 0.1173, 0.6319], ["O", 0.2249, 0.5704, 0.9619], ["O", 0.4466, 0.1341, 0.6549], ["O", 0.3001, 0.6017, 0.7097], ["O", 0.7233, 0.0053, 0.9532], ["O", 0.3864, 0.1902, 0.5805], ["O", 0.4449, 0.2339, 0.8623], ["Sc", 0.1995, 0.485, 0.6709], ["O", 0.8073, 0.2889, 0.7024], ["Sc", 0.2024, 0.5415, 0.8424], ["O", 0.9253, 0.2603, 0.8572], ["O", 0.4324, 0.7438, 0.9539], ["Ga", 0.9396, 0.6308, 0.7825], ["O", 0.2312, 0.8533, 0.7192], ["O", 0.9798, 0.5291, 0.5669], ["Ga", 0.8083, 0.2194, 0.6477], ["O", 0.7592, 0.7387, 0.9041], ["Sc", 0.2573, 0.0168, 0.7667], ["O", 0.2721, 0.3995, 0.7931], ["Ga", 0.0576, 0.1274, 0.6122], ["O", 0.2129, 0.1671, 0.804], ["O", 0.4253, 0.8901, 0.643], ["O", 0.8722, 0.8737, 0.9907], ["O", 0.6286, 0.1088, 0.7237], ["O", 0.3476, 0.4008, 0.6424], ["O", 0.7668, 0.4666, 0.9462], ["O", 0.786, 0.2541, 0.4821], ["O", 0.0318, 0.0311, 0.4788], ["O", 0.0155, 0.7984, 0.648], ["Sc", 0.5917, 0.0755, 0.9137], ["Sc", 0.8846, 0.4743, 0.7032], ["O", 0.5116, 0.5636, 0.59], ["O", 0.8831, 0.8751, 0.4452], ["O", 0.4961, 0.2087, 0.9516], ["Sc", 0.8717, 0.8626, 0.9231], ["O", 0.9154, 0.0542, 0.7833], ["O", 0.5316, 0.4481, 0.8954], ["O", 0.7397, 0.0042, 0.5389], ["O", 0.5005, 0.3643, 0.7107], ["Ga", 0.5756, 0.0433, 0.5265], ["Sc", 0.6636, 0.578, 0.903], ["Ga", 0.2985, 0.3274, 0.5925], ["O", 0.8131, 0.7503, 0.7152], ["O", 0.9201, 0.8107, 0.5645], ["O", 0.5588, 0.9419, 0.8756], ["O", 0.6962, 0.9491, 0.7968], ["Sc", 0.8388, 0.3167, 0.9098], ["Sc", 0.5228, 0.7619, 0.5991], ["O", 0.1273, 0.6346, 0.4437], ["Sc", 0.8179, 0.1869, 0.5405], ["Sc", 0.693, 0.8396, 0.8511], ["Ga", 0.7656, 0.865, 0.5712], ["Ga", 0.6652, 0.6299, 0.5101], ["Ga", 0.9934, 0.3905, 0.5997], ["O", 0.655, 0.7453, 0.554], ["O", 0.2529, 0.3901, 0.8773], ["O", 0.3879, 0.9053, 0.7957], ["Ga", 0.861, 0.8368, 0.6674], ["O", 0.2174, 0.2329, 0.4749], ["O", 0.547, 0.6269, 0.7541], ["O", 0.7978, 0.7195, 0.8035], ["O", 0.254, 0.9254, 0.9561], ["O", 0.6095, 0.2067, 0.5457], ["O", 0.3927, 0.1105, 0.7419], ["Ga", 0.3368, 0.5831, 0.5763], ["O", 0.4792, 0.9813, 0.4823], ["O", 0.036, 0.574, 0.7306], ["O", 0.0269, 0.7825, 0.7766], ["O", 0.2429, 0.3228, 0.7105], ["O", 0.4825, 0.958, 0.5669], ["O", 0.5325, 0.5306, 0.4873], ["Ga", 0.8997, 0.4532, 0.5197], ["Sc", 0.5359, 0.4783, 0.6506], ["Sc", 0.58, 0.0045, 0.6705], ["O", 0.3669, 0.3766, 0.982], ["O", 0.715, 0.7167, 0.4668], ["O", 0.1177, 0.1147, 0.9828], ["Sc", 0.3382, 0.0247, 0.6037], ["O", 0.3483, 0.4319, 0.5503], ["O", 0.5925, 0.3556, 0.6099], ["Sc", 0.947, 0.1424, 0.7288], ["O", 0.9587, 0.1428, 0.6585], ["O", 0.208, 0.5928, 0.6151], ["O", 0.7115, 0.5219, 0.6807], ["O", 0.9429, 0.2638, 0.9556], ["Sc", 0.3995, 0.7588, 0.8352], ["O", 0.7024, 0.2021, 0.8864], ["O", 0.2175, 0.0186, 0.5443], ["O", 0.7225, 0.8609, 0.6321], ["O", 0.1326, 0.278, 0.594], ["O", 0.8162, 0.4996, 0.7663], ["O", 0.1521, 0.7841, 0.5496], ["O", 0.2811, 0.8113, 0.4677], ["Sc", 0.2509, 0.7434, 0.9386], ["Sc", 0.3939, 0.7804, 0.6922], ["Sc", 0.666, 0.577, 0.8016], ["O", 0.5708, 0.6816, 0.8464], ["Sc", 0.5579, 0.4163, 0.5491], ["O", 0.7468, 0.4656, 0.8554], ["Ga", 0.388, 0.235, 0.6988], ["O", 0.0142, 0.4443, 0.6555], ["O", 0.8511, 0.2946, 0.5982], ["O", 0.3845, 0.3809, 0.4472], ["Sc", 0.6071, 0.3296, 0.8468], ["Sc", 0.5423, 0.9878, 0.7657], ["O", 0.0014, 0.3058, 0.7606], ["O", 0.5469, 0.8676, 0.7164], ["Sc", 0.1103, 0.1735, 0.5171], ["O", 0.3004, 0.6389, 0.7958], ["Ga", 0.5489, 0.1962, 0.604], ["Sc", 0.9013, 0.3796, 0.8107], ["Sc", 0.054, 0.6939, 0.5909], ["Sc", 0.824, 0.1094, 0.834], ["Sc", 0.8631, 0.8797, 0.7666], ["Ga", 0.3019, 0.2773, 0.8352], ["O", 0.9735, 0.3013, 0.5286], ["O", 0.8401, 0.955, 0.8707], ["O", 0.7344, 0.253, 0.7994], ["O", 0.1755, 0.026, 0.6345], ["Sc", 0.171, 0.692, 0.7488], ["O", 0.6207, 0.6165, 0.9778], ["Sc", 0.6495, 0.681, 0.7056], ["Sc", 0.042, 0.9172, 0.5336], ["O", 0.9146, 0.9579, 0.7069]]}, "definitions": "The barrier for holes is the channel's valence edge less the insulator's, and that for electrons is the insulator's conduction edge less the channel's. By our own rule, the glass's valence edge passes over one filled level for every 20 anions, which in oxides usually puts it 0.2 to 0.7 eV under the highest, and with nitrogen can put it further. Its conduction edge passes over up to as many empty levels that are spread over fewer than ten atoms.", "run_times": ["r²SCAN and HSE06 on the channel's crystal in our DFT code (8 atoms): 26 s on 16 vCPUs (Intel Xeon).", "melt, quench and vibrations of the glass with PET-MAD, 6 runs (110 atoms): 2,546 to 2,725 s each on 4 vCPUs (Intel Xeon).", "r²SCAN relaxation of the glass in our DFT code, 6 runs (110 atoms): 106 to 721 s each on 16 vCPUs (AMD EPYC, Intel Xeon).", "levels of the glass in our DFT code, once with HSE06 and twice with dielectric-dependent PBE0, 6 runs (110 atoms): 258 to 551 s each on 16 vCPUs (AMD EPYC, Intel Xeon).", "melt and quench of the insulator on the channel with PET-MAD, 10 runs (229 atoms): 503 to 1,464 s each on 16 vCPUs (AMD EPYC, Intel Xeon).", "r²SCAN relaxation of the stack in our DFT code, 10 runs (229 atoms): 102 to 337 s each on 16 vCPUs (AMD EPYC, Intel Xeon)."]}